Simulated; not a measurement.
{"formula": "Ca2Pb", "space_group": "Pnma", "property": "point defect", "of": {"defect": "In on Pb's site"}, "method": {"name": "r²SCAN supercell at one k-point, searched from several starting structures in PBEsol, corrected for its size, and set against HSE06's band edges", "program": "VASP 6.6.1, with our DFT code for the band edges and the permittivity, and pydefect 0.10.1 for the correction", "known_error": "Twenty-four acceptors' levels were 0.26 eV from measured ones on average, and mostly too deep; formation energies were 0.5 eV off for Schottky and Frenkel pairs, nearly all in halides, and a like calculation of neutral oxygen vacancies was 0.8 eV off."}, "notes": ["Charges from +1 to −1 were calculated, in a supercell of 48 atoms whose images lie 12.5 Å apart. There, at one mean-value k-point, away from Γ, VASP relaxed eight defect structures with PBEsol, and then, with r²SCAN, the best at each charge that the defect held. A relaxation stops, often at its first step in the second functional, once it is predicted to gain under 4 meV more in the first or 8 meV in the second, and that gain is counted. One that runs out of steps may have up to 50 meV left. The size correction (after Kumagai and Oba) uses a static permittivity of 23 to 28 by axis, from our DFT code's perturbation theory with r²SCAN. That functional gives this crystal a direct gap of only 0.31 eV, so the permittivity is a rough one, from a coarse k-mesh that avoids the points of high symmetry.", "Only the nearest neighbours are listed, so longer bonds may be left out.", "The remaining notes are on the crystal's structure and ground state.", "The ground state's two gaps alone don't show whether spin–orbit coupling has inverted the bands.", "Without spin–orbit coupling, the gap in r²SCAN of a compound of Pb, Bi or Po can be far wider than the real one, as it is in PbTe and Bi₂Te₃.", "With spin–orbit coupling a gap in r²SCAN is usually too narrow, unless the bands are inverted, so it needn't be nearer the real one than the gap without."], "structure": {"cell": {"a": 7.991, "b": 5.111, "c": 9.581}, "sites": [["Ca", "4c", 0.021, 0.25, 0.184], ["Ca", "4c", 0.1575, 0.25, 0.5717], ["Pb", "4c", 0.2507, 0.25, 0.8928]], "relaxed_in": "r²SCAN", "starting_structure": "a calculated one from the Materials Project"}, "values": {"host_band_gap_eV": 0.36, "stable_charges": [0, -1], "transition_levels": [{"charges": "0/-1", "above_valence_band_eV": 0.01, "below_conduction_band_eV": 0.36, "kind": "shallow acceptor"}], "formation_energy_with_fermi_level_at_valence_band_top_eV": {"0": 0.16, "-1": 0.17}, "formation_energy_with_fermi_level_in_mid_gap_eV": -0.01, "growth_for_these_energies": {"favours_the_defect": "most", "chemical_potentials_from_elements_at_0_K_eV": {"In": -0.94, "Pb": -1.69}, "in_equilibrium_with": ["solid Ca₂In from the Materials Project"]}}, "ground_state": {"method": "r²SCAN", "program": "our DFT code", "energy_above_hull_meV_per_atom": 0, "magnetic_order": "none"}, "notes_on_the_results": {"notes": ["Aligned by the mean electrostatic potential, HSE06's valence-band top lies 0.02 eV below r²SCAN's, and its conduction-band bottom 0.03 eV above r²SCAN's, whose gap is 0.32 eV with the supercell's settings. These values leave out spin–orbit coupling, which narrows the ground state's gap by 0.12 eV. Unless it is said below, a deep level stays put while those edges move, so its depth changes by that edge's shift.", "The level (0/−1) is shallow: no deeper state of its hole was found by a search that began in PBEsol, and a hydrogen-like model with a calculated band mass of 0.23 free-electron masses binds it by under 0.01 eV.", "At a charge of −1, it has 9 Ca at 3.13 to 3.70 Å, where Pb had 9 Ca at 3.16 to 3.72 Å.", "With the Fermi level less than 0.19 eV below the conduction-band bottom its energy is below zero, so it would form until it had pushed the Fermi level back."]}, "run_times": {"this_property": ["Our DFT code, r²SCAN single point (12 atoms, 24 k-points): 11 s on 4 vCPUs (AMD EPYC).", "Our DFT code, HSE06 single point with band energies (12 atoms, 54 k-points, bands at 3 k-points): 3.8 min on 16 vCPUs (AMD EPYC).", "Our DFT code, r²SCAN single point with band energies (12 atoms, 54 k-points, bands at 4 k-points): 16 s on 4 vCPUs (AMD EPYC).", "Our DFT code, r²SCAN DFPT permittivity and Born charges with their ground state (12 atoms, 45 k-points): 4.2 min on 16 vCPUs (AMD EPYC).", "Our DFT code, r²SCAN DFPT Γ-point phonons with their ground state (12 atoms, 45 k-points): 14 min on 16 vCPUs (AMD EPYC).", "pydefect, finite-size charge corrections, 7 runs: 2 to 3 s each on 4 vCPUs (AMD EPYC), summing to 15 s.", "Its runs, timed or not, include those on the perfect crystal, and any on an element, but not those behind its hull of competing phases."]}}